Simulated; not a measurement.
{"formula": "Li2PuO4", "space_group": "Pnma", "property": "refractive index and optical absorption", "method": {"name": "r²SCAN by independent particles, moved to HSE06's gap, without excitons, local fields, phonons or spin–orbit coupling", "program": "dft", "known_error": "We have no test on magnets, and in our tests on 54 other crystals with direct gaps over 1.2 eV, it missed the refractive index measured below the gap by 3% on average."}, "notes": ["Spin–orbit coupling, which is left out, splits a partly filled f shell, and may change the gap and this spectrum markedly.", "The onsets share the error of HSE06's gap. We have no test on such magnets, and in our tests on four magnetic dioxides of actinides HSE06 missed the measured gap by 0.3 eV on average.", "The remaining notes are on the crystal's structure and ground state.", "A partly filled 5f shell has several states in r²SCAN, and a calculation can end in one that is up to 0.1 eV per atom above the lowest, with another gap and another ranking of the magnetic orders.", "r²SCAN puts the filled 5f levels of plutonium too high and the empty ones too low, so the real gap may be much wider than r²SCAN's, as it was by 1.5 to 2 eV in our tests of three dioxides.", "The ground state's two gaps alone don't show whether spin–orbit coupling has inverted the bands.", "r²SCAN can choose the wrong magnetic order, or give one to a crystal that really has none."], "caution": "Some of these results are doubtful; see the notes after them.", "structure": {"cell": {"a": 10.313, "b": 6.011, "c": 5.126}, "sites": [["Li", "4a", 0, 0, 0], ["Li", "4c", 0.0777, 0.25, 0.4546], ["Pu", "4c", 0.2605, 0.25, 0.0083], ["O", "4c", 0.1037, 0.25, 0.8194], ["O", "4c", 0.4094, 0.25, 0.2147], ["O", "8d", 0.1624, 0.0121, 0.2593]], "relaxed_in": "r²SCAN", "starting_structure": "a guess, made by putting other elements into another crystal's structure, and relaxing or resizing it with learned potentials"}, "values": {"refractive_index_at_long_wavelengths": 2.21, "electronic_permittivity": 4.87, "refractive_index_at_589_nm": 2.41, "refractive_index_at_589_nm_by_polarisation": {"along a": 2.21, "along b": 2.57, "along c": 2.43}, "birefringence_at_long_wavelengths": 0.126, "birefringence_at_589_nm": 0.353, "abbe_number": null, "onset_of_direct_absorption_at_1_per_μm_eV": 2.54, "onset_above_band_gap_eV": 0.34, "onset_of_direct_absorption_at_10_per_μm_eV": 2.59, "direct_absorption_at_589_nm_per_μm": 0, "efficiency_of_an_ideal_solar_cell_0.5_μm_thick_by_direct_absorption_percent": 9.9}, "ground_state": {"method": "r²SCAN", "program": "dft", "energy_above_hull_meV_per_atom": 0, "magnetic_order": "ferromagnetic", "kind_of_order_is_decided_in_this_method": false}, "notes_on_the_results": {"notes": ["Every transition is moved up by 1.67 eV, which makes the least direct gap 2.21 eV, as in HSE06. That is also its band gap, to within 0.02 eV.", "The transition across r²SCAN's least direct gap, at Γ, is forbidden or nearly so: its Kane energy 2|p|²/m is under 0.01 eV. No transition at that point up to 3.0 eV higher has a mean Kane energy of 1 eV.", "Direct absorption that is under 1 per μm, but can still matter in a thick piece, begins at the least direct gap of 2.21 eV.", "The polarisations' onsets lie close together: their spread, from where one reaches 1 per μm to where all do, is 0.06 eV.", "Up to 9 eV, the mean ε₂, smoothed by 0.1 eV, has peaks of 3.4 at 2.8 eV, 3.5 at 3.8 eV, 4.3 at 5.9 eV and 4.5 at 7.3 eV.", "The mean index rises by 0.6510 from 656 to 486 nm, for an Abbe number of 2.2, which doesn't count, since the crystal absorbs at or near those wavelengths.", "Sunlight (AM1.5G) offers 10.5 mA/cm² above the band gap of 2.20 eV, of which a film 500 nm thick on a mirror, with no reflection at its front, absorbs 5.7. With only the radiative loss of a perfect absorber with that gap, a film's efficiency would be 9.9%. That is as uncertain as the absorption near the edge.", "The shift exceeds the gap that it corrects, so the strength of the absorption near the edge is uncertain. Where that absorption is strong, the index is uncertain too, even at long wavelengths. In a magnet one shift for all transitions is crude, and those within an ion's own shell, which colour many such crystals, are missing. With Pu, spin–orbit coupling could lower the edge by anything from almost nothing to about 1.2 eV, and no value from this spectrum is corrected for that. If p, d or f levels of Pu form a band edge, spin–orbit coupling mixes them, which can brighten a weak or forbidden transition, though not one that parity forbids. r²SCAN misplaces the f levels of Pu, so the transitions from or to them are unreliable.", "The remaining notes are on the crystal's structure and ground state.", "The ground state's moments on plutonium are the spins alone, without the orbital moments that spin–orbit coupling brings. The real moments on plutonium, and their order, may be quite different, or they may vanish.", "The magnetic order is undecided, since the lowest states are too close to rank with confidence."]}, "run_times": {"this_property": ["HSE06 single point with band energies, 2 runs (28 atoms, 24 k-points, bands at 5 k-points, spin-polarised): 5.4 to 7.3 min each on 16 vCPUs (Intel Xeon).", "PBEsol+U single point, 2 runs (28 atoms, 8 k-points, spin-polarised): 11 to 12 s each on 4 vCPUs (AMD EPYC).", "PBEsol+U search for the lowest filling of the orbitals (28 atoms, 8 k-points, spin-polarised, light settings): 54 s on 4 vCPUs (AMD EPYC).", "r²SCAN single point with independent-particle optics, 2 runs (28 atoms, 120 k-points, spin-polarised): 38 s (1 k-point for the optics, 83 empty bands) and 15 min (122 empty bands, k·p interpolation between the k-points) on 16 vCPUs.", "Together these used 7.7 vCPU-hours."]}}